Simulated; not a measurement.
{"formula": "K2PCl5", "space_group": "I4mm", "property": "refractive index and optical absorption", "method": {"name": "r²SCAN+rVV10 by independent particles, moved to HSE06's gap, without excitons, local fields, phonons or spin–orbit coupling", "program": "dft", "known_error": "In our tests on 54 crystals with direct gaps over 1.2 eV, it missed the refractive index measured below the gap by 3% on average, while Abbe numbers were about a quarter too high, and absorption near the edge was often only half the measured."}, "notes": ["Local fields, which are strong in a molecule or a molecular ion, would lower the index most along its bonds, and can halve the birefringence.", "The onsets share the error of HSE06's gap. In our tests on 150 semiconductors to which it gave 1 to 4 eV, HSE06 missed the measured gap by 0.3 eV on average, and was up to about 1 eV too narrow in ionic ones.", "Coordinates of k are in the reciprocal axes of the conventional cell.", "The remaining notes are on the crystal's structure and ground state.", "The gap of a halide in r²SCAN+rVV10 is typically 25 to 35% too narrow, by our tests."], "values": {"refractive_index_at_long_wavelengths": 1.86, "electronic_permittivity": 3.45, "refractive_index_at_589_nm": 1.92, "refractive_index_at_589_nm_by_polarisation": {"across c": 2.0, "along c": 1.74}, "birefringence_at_long_wavelengths": 0.218, "birefringence_at_589_nm": 0.265, "abbe_number": 18, "onset_of_direct_absorption_at_1_per_μm_eV": 4.1, "onset_above_band_gap_eV": 0.28, "onset_of_direct_absorption_at_10_per_μm_eV": 4.15, "direct_absorption_at_589_nm_per_μm": 0, "efficiency_of_an_ideal_solar_cell_0.5_μm_thick_by_direct_absorption_percent": 0.0}, "structure": {"cell": {"a": 7.176, "c": 8.381}, "sites": [["K", "4b", 0, 0.5, 0], ["P", "2a", 0, 0, 0.2482], ["Cl", "2a", 0, 0, 0.0023], ["Cl", "8c", 0.2382, 0.2382, 0.25]], "relaxed_in": "r²SCAN+rVV10", "starting_structure": "a calculated one from the Alexandria database"}, "ground_state": {"method": "r²SCAN+rVV10", "program": "dft", "energy_above_hull_meV_per_atom": 55, "magnetic_order": "none"}, "notes_on_the_results": {"notes": ["Every transition is moved up by 0.74 eV, which makes the least direct gap 4.10 eV, as in HSE06. The band gap in HSE06 is 3.82 eV, and without phonons nothing is absorbed between the two.", "The transition across r²SCAN+rVV10's least direct gap, at the zone-boundary point k = (0.5, 0, 0.5), is allowed: its Kane energy 2|p|²/m is 1.66 eV, as a mean over polarisations (2.4 across c and 0.17 along c).", "The polarisations' onsets lie close together: their spread, from where one reaches 1 per μm to where all do, is 0.03 eV.", "Up to 11 eV, the mean ε₂, smoothed by 0.1 eV, has peaks of 3.3 at 4.4 eV, 5.1 at 5.1 eV, 3.2 at 6.5 eV and 4.4 at 10.3 eV."]}, "run_times": {"this_property": ["HSE06 single point with band energies (8 atoms, 3×3×3 k-mesh, bands at 4 k-points): 7 s on 16 vCPUs (Intel Xeon).", "r²SCAN+rVV10 single point with independent-particle optics (8 atoms, 72 k-points, 36-point k-mesh for the optics, 69 bands, k·p interpolation between the k-points): 40 s on 4 vCPUs (Intel Xeon).", "r²SCAN+rVV10 single point with independent-particle optics (8 atoms, 72 k-points, 1 k-point for the optics, 18 empty bands): 27 s on 4 vCPUs (Intel Xeon).", "Together these used 6.3 vCPU-minutes."]}}